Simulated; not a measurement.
{"material": "amorphous SiO₂/largely crystalline HfO₂ with an oxide layer of Tm, at 3.6×10¹⁴ cations/cm²", "family": "thinner and thicker dipole layers between amorphous silica and largely crystalline hafnia", "design": {"dopant": "Tm", "codopant": null, "share": 50, "cations": 4}, "added_cations_1e14_per_cm2": {"Tm": 3.63}, "method": "Learned potentials made this structure. NEP89 quenched the two films, and PET-MAD relaxed them, and then, with every mass set to 25 u, melted the middle of the stack at 5000 K, held it at 3200 K for 4.5 ps, cooled it to 1400 K in 9 ps and then to 100 K, and relaxed it. r²SCAN in our DFT code at 500 eV (PAW, Γ point, dipole correction) then relaxed it for up to 12 steps, towards 0.12 eV/Å. Atoms tagged 0 stayed where the potentials put them, and those tagged 2 moved as one body. The undoped stacks' and crystalline oxides' values were calculated beforehand in our DFT code, with the same PAW files. A threshold shift is the vacuum step of a blank, which is the same stack with a layer of HfO₂, less this stack's. The learned potential is poor for open 4f shells, so it melted Lu in place of Tm, and only the DFT relaxation tells the two apart. There Tm is trivalent, with its 4f electrons held in the core, so their levels are left out of the gap. The blank's layer has as many cations as this one. What HSE06 adds to the blank is taken from a blank with eight. No cell was tested for whether bonds still join the silica to the hafnia.", "check_against_measurements": "At this dose the method failed its check. With La, Al and Y, mean shifts from the blank were 0.165 V off, where predicting no shift gives 0.166, though the three came out in the measured order. From the stack with no layer, which wasn't the check's zero, they were 0.05 V off. The measured values were interpolated or scaled from other doses, and the other elements and quantities are unchecked at this one. No measured shift was compared for Tm.", "limits": "There is no silicon channel, gate metal or fixed charge, and the layer was put at the interface by hand. The potentials have no explicit long-range electrostatics. PET-MAD's energies favour large dipoles more than r²SCAN's do, so it probably exaggerates differences between layers. The slab's free faces can set its gap. The melt's height is fixed by an assumed volume for each oxide, which the added thickness mostly repeats.", "note": "This is one small glass. Its step scatters from glass to glass by 0.6 to 1.2 V, depending on the layer, so only the mean of many is a prediction. A state's shares are as our DFT code divides it among the atoms, and another division would give other shares.", "caution": "Some of these results are doubtful; see the notes after them.", "zero_of_the_shifts": "The blank only adds HfO₂ to HfO₂, which should shift nothing, yet its vacuum step lies 0.21 ± 0.05 V from that of the stack with no layer, for an unknown cause. So the zero of these shifts is unsure by about that much, and those from the blank were mostly more negative than the measured ones. This layer's mean shift is negative from the blank and positive from the stack with no layer, so the calculation doesn't show which way it moves a threshold.", "threshold_shift_of_all_cells_V": {"mean": -0.012, "standard_error": 0.068, "cells": 128, "mean_from_the_stack_with_no_layer": 0.201}, "r2SCAN": {"vacuum_step_hafnia_less_silica_eV": -1.021, "slab_gap_eV": 4.264, "highest_filled_state_shares": {"O": 0.95, "Si": 0.0, "Hf": 0.03, "Tm": 0.02}, "lowest_empty_state_shares": {"O": 0.43, "Si": 0.01, "Hf": 0.56, "Tm": 0.01}, "threshold_shift_V": 0.104, "largest_force_left_eV_per_angstrom": 0.102, "dopants": {"Tm": {"effective_coordination_number": 4.6, "oxygen_bond_angstrom": 2.167, "share_of_its_oxygens_on_Si": 0.53, "share_of_its_oxygens_on_Hf": 0.53}}, "Si_O_Si_bridges": 44, "oxygens_on_one_Si": 8, "O_O_bonds": 0}, "structure_from_the_learned_potentials": {"cell_angstrom": [10.5, 10.5, 28.0], "elements": "O Si O O O O O O Si Si O O O Si O O O Si O O Si O O O Si Si O Si Si Si Si O O O O O O Si Si O Si O Si O O O O O Si Si O O O Si O O O Si O O Si O Si O O Si Si O O O O O Hf O O O Hf O O O O O O O O O Hf O Hf O O O O O O O Hf O O O O O Hf O Hf O O O Hf O Hf Hf Hf O O O Hf O Hf Hf O O O Hf Hf O Hf O Hf O O Hf O O O Hf O Hf Hf Hf O Hf O O Tm Tm O O O O O Tm Tm O", "tags": "1100001100011111010100011011000110001000100101011100010010010101011010002121112222112222121221221112211112122222121211112112212221221111121221111111111111", "positions_angstrom": [[0.642, 4.752, 11.798], [0.82, 1.092, 9.497], [7.84, 9.416, 5.858], [8.157, 5.403, 7.648], [1.144, 0.239, 6.105], [3.814, 4.537, 5.846], [7.17, 8.613, 10.445], [6.872, 0.846, 9.855], [5.002, 1.686, 6.381], [2.759, 5.348, 6.808], [5.724, 2.92, 5.635], [4.873, 1.558, 12.422], [4.881, 9.961, 10.675], [4.527, 10.458, 12.242], [6.576, 6.56, 12.191], [3.952, 6.392, 12.597], [7.448, 3.324, 9.156], [9.461, 5.133, 11.588], [1.737, 1.59, 8.227], [2.919, 10.493, 12.678], [8.158, 5.497, 6.02], [0.932, 2.723, 5.907], [3.029, 6.828, 6.227], [9.319, 4.837, 10.022], [1.187, 8.924, 10.907], [9.995, 9.21, 8.911], [10.117, 8.723, 10.43], [1.234, 3.133, 11.851], [6.322, 9.556, 6.424], [4.019, 7.942, 6.842], [8.679, 4.283, 8.698], [5.162, 5.69, 10.23], [8.644, 4.342, 12.675], [1.177, 5.092, 6.707], [6.14, 9.698, 8.042], [0.122, 8.522, 5.862], [0.439, 10.458, 14.208], [4.744, 5.787, 8.704], [5.435, 4.437, 6.089], [9.903, 0.354, 8.96], [5.196, 5.774, 11.849], [5.652, 0.36, 5.764], [0.051, 3.935, 6.485], [5.338, 4.21, 12.428], [9.838, 3.474, 7.88], [5.062, 2.856, 10.215], [8.956, 8.503, 7.898], [1.561, 10.432, 10.407], [1.855, 9.801, 13.68], [6.24, 2.241, 9.274], [4.578, 7.365, 8.279], [5.369, 8.294, 6.01], [9.338, 4.465, 5.531], [7.723, 7.672, 11.719], [8.583, 6.984, 5.62], [2.973, 9.179, 6.752], [0.674, 2.355, 10.527], [1.333, 9.26, 6.709], [5.412, 1.902, 7.926], [0.673, 2.513, 13.215], [9.041, 8.372, 6.276], [5.272, 9.541, 13.281], [1.845, 1.586, 6.607], [8.028, 8.494, 13.053], [5.596, 4.886, 7.651], [4.5, 2.955, 11.726], [6.247, 9.828, 9.729], [3.397, 1.702, 6.198], [1.079, 8.741, 12.604], [3.217, 5.222, 8.391], [0.969, 8.95, 8.266], [6.674, 5.241, 5.39], [6.594, 7.85, 22.183], [4.54, 9.653, 18.837], [0.05, 6.111, 22.556], [1.186, 5.428, 17.351], [8.59, 9.589, 17.19], [9.402, 2.541, 18.928], [2.492, 9.608, 22.604], [5.297, 9.599, 22.553], [2.811, 4.352, 20.78], [0.091, 4.363, 20.593], [4.727, 8.414, 16.546], [7.255, 8.252, 17.838], [2.493, 6.102, 22.598], [8.066, 0.853, 20.792], [6.592, 0.851, 22.18], [7.738, 9.604, 22.61], [0.121, 4.204, 18.488], [0.097, 0.854, 20.596], [9.09, 6.727, 11.61], [0.043, 2.615, 22.547], [2.816, 0.852, 20.788], [2.071, 7.652, 10.618], [5.347, 7.844, 20.595], [8.069, 7.857, 20.799], [3.227, 9.829, 16.694], [4.123, 2.589, 18.927], [1.838, 3.519, 15.39], [5.34, 4.349, 20.587], [2.486, 2.607, 22.598], [2.88, 3.299, 11.78], [5.516, 1.054, 18.524], [9.503, 9.855, 18.973], [3.03, 2.67, 16.952], [0.099, 7.868, 20.604], [1.504, 2.564, 18.312], [8.063, 4.358, 20.787], [3.931, 6.102, 21.07], [7.734, 2.604, 22.598], [9.181, 6.107, 21.083], [1.343, 4.356, 22.176], [0.586, 5.145, 15.548], [5.346, 0.846, 20.592], [0.788, 6.614, 14.209], [5.296, 6.095, 22.548], [5.345, 7.728, 18.369], [9.833, 0.833, 16.75], [0.517, 1.892, 15.152], [8.206, 6.49, 17.008], [5.292, 2.602, 22.546], [4.152, 6.16, 18.958], [6.904, 6.584, 15.307], [1.349, 7.857, 22.186], [1.343, 0.856, 22.181], [6.642, 2.892, 18.362], [3.932, 9.603, 21.075], [7.739, 6.1, 22.608], [9.176, 2.608, 21.073], [7.195, 0.579, 17.523], [0.048, 9.615, 22.567], [3.927, 2.603, 21.069], [4.366, 1.027, 16.86], [9.1, 5.419, 15.505], [6.479, 5.913, 17.961], [8.19, 2.356, 17.138], [7.408, 3.081, 15.545], [6.589, 4.352, 22.175], [0.456, 0.736, 18.557], [9.185, 9.608, 21.087], [2.817, 7.855, 20.792], [5.255, 4.44, 18.425], [2.117, 1.067, 15.917], [9.187, 5.627, 18.616], [6.304, 8.541, 14.747], [1.931, 6.541, 12.396], [2.54, 9.073, 14.929], [9.586, 7.936, 16.471], [10.054, 3.329, 16.477], [8.031, 9.627, 15.266], [1.826, 9.931, 18.062], [9.725, 8.502, 14.352], [7.39, 4.728, 14.313], [4.311, 4.119, 16.741]]}, "structure_after_r2SCAN": {"cell_angstrom": [10.5, 10.5, 28.0], "elements": "O Si O O O O O O Si Si O O O Si O O O Si O O Si O O O Si Si O Si Si Si Si O O O O O O Si Si O Si O Si O O O O O Si Si O O O Si O O O Si O O Si O Si O O Si Si O O O O O Hf O O O Hf O O O O O O O O O Hf O Hf O O O O O O O Hf O O O O O Hf O Hf O O O Hf O Hf Hf Hf O O O Hf O Hf Hf O O O Hf Hf O Hf O Hf O O Hf O O O Hf O Hf Hf Hf O Hf O O Tm Tm O O O O O Tm Tm O", "tags": "1100001100011111010100011011000110001000100101011100010010010101011010002121112222112222121221221112211112122222121211112112212221221111121221111111111111", "positions_angstrom": [[0.756, 4.847, 11.627], [0.805, 1.129, 9.479], [7.84, 9.416, 5.858], [8.157, 5.403, 7.648], [1.144, 0.239, 6.105], [3.814, 4.537, 5.846], [7.264, 8.631, 10.377], [6.938, 0.861, 9.819], [5.002, 1.686, 6.381], [2.759, 5.348, 6.808], [5.724, 2.92, 5.635], [4.998, 1.658, 12.396], [4.968, 10.002, 10.645], [4.679, 10.556, 12.193], [6.747, 6.571, 12.124], [4.123, 6.513, 12.543], [7.448, 3.324, 9.156], [9.582, 5.209, 11.517], [1.737, 1.59, 8.227], [3.076, 10.587, 12.564], [8.158, 5.497, 6.02], [0.932, 2.723, 5.907], [3.029, 6.828, 6.227], [9.318, 4.948, 9.966], [1.287, 8.998, 10.84], [9.995, 9.21, 8.911], [10.197, 8.761, 10.435], [1.323, 3.236, 11.722], [6.322, 9.556, 6.424], [4.019, 7.942, 6.842], [8.679, 4.283, 8.698], [5.237, 5.713, 10.2], [8.817, 4.38, 12.604], [1.177, 5.092, 6.707], [6.14, 9.698, 8.042], [0.122, 8.522, 5.862], [0.688, 10.59, 14.105], [4.744, 5.787, 8.704], [5.435, 4.437, 6.089], [9.903, 0.354, 8.96], [5.335, 5.829, 11.811], [5.652, 0.36, 5.764], [0.051, 3.935, 6.485], [5.429, 4.274, 12.378], [9.838, 3.474, 7.88], [5.09, 2.889, 10.169], [8.956, 8.503, 7.898], [1.601, 10.519, 10.382], [2.069, 9.883, 13.597], [6.259, 2.238, 9.256], [4.578, 7.365, 8.279], [5.369, 8.294, 6.01], [9.338, 4.465, 5.531], [7.847, 7.732, 11.664], [8.583, 6.984, 5.62], [2.973, 9.179, 6.752], [0.69, 2.435, 10.454], [1.333, 9.26, 6.709], [5.412, 1.902, 7.926], [0.784, 2.664, 13.102], [9.041, 8.372, 6.276], [5.443, 9.679, 13.243], [1.845, 1.586, 6.607], [8.145, 8.623, 12.941], [5.596, 4.886, 7.651], [4.584, 3.031, 11.686], [6.316, 9.847, 9.702], [3.397, 1.702, 6.198], [1.27, 8.817, 12.529], [3.217, 5.222, 8.391], [0.969, 8.95, 8.266], [6.674, 5.241, 5.39], [7.049, 8.115, 21.986], [4.946, 9.904, 18.67], [0.505, 6.376, 22.36], [1.582, 5.636, 17.099], [8.997, 9.823, 17.008], [9.838, 2.809, 18.743], [2.947, 9.873, 22.407], [5.752, 9.864, 22.356], [3.266, 4.617, 20.583], [0.546, 4.628, 20.396], [5.072, 8.636, 16.401], [7.629, 8.507, 17.635], [2.948, 6.367, 22.401], [8.522, 1.118, 20.596], [7.048, 1.116, 21.983], [8.194, 9.869, 22.413], [0.559, 4.455, 18.313], [0.553, 1.119, 20.4], [9.237, 6.803, 11.618], [0.498, 2.88, 22.35], [3.272, 1.118, 20.592], [2.186, 7.754, 10.486], [5.803, 8.109, 20.398], [8.524, 8.122, 20.602], [3.558, 10.034, 16.519], [4.52, 2.843, 18.712], [2.206, 3.666, 15.154], [5.795, 4.614, 20.39], [2.942, 2.872, 22.402], [2.967, 3.401, 11.685], [5.896, 1.293, 18.323], [9.921, 10.109, 18.783], [3.448, 2.883, 16.692], [0.554, 8.134, 20.407], [1.925, 2.808, 18.059], [8.518, 4.624, 20.59], [4.386, 6.366, 20.873], [8.189, 2.869, 22.402], [9.636, 6.372, 20.886], [1.798, 4.621, 21.98], [0.902, 5.248, 15.356], [5.801, 1.111, 20.395], [0.968, 6.7, 13.998], [5.751, 6.36, 22.352], [5.743, 7.971, 18.2], [10.213, 1.064, 16.595], [0.852, 2.027, 15.013], [8.613, 6.729, 16.88], [5.747, 2.867, 22.349], [4.556, 6.398, 18.76], [7.277, 6.864, 15.197], [1.804, 8.122, 21.99], [1.799, 1.121, 21.984], [7.04, 3.132, 18.215], [4.388, 9.868, 20.878], [8.194, 6.365, 22.411], [9.632, 2.873, 20.876], [7.588, 0.808, 17.369], [0.504, 9.88, 22.371], [4.382, 2.868, 20.872], [4.75, 1.222, 16.656], [9.398, 5.6, 15.394], [6.898, 6.144, 17.824], [8.566, 2.586, 16.996], [7.693, 3.276, 15.448], [7.044, 4.616, 21.978], [0.864, 0.995, 18.38], [9.64, 9.872, 20.89], [3.272, 8.12, 20.595], [5.644, 4.68, 18.225], [2.506, 1.231, 15.699], [9.637, 5.887, 18.459], [6.622, 8.808, 14.698], [2.11, 6.596, 12.228], [2.775, 9.171, 14.838], [9.968, 8.168, 16.297], [10.424, 3.536, 16.283], [8.414, 9.872, 15.094], [2.225, 10.178, 17.929], [9.945, 8.602, 14.156], [7.645, 4.946, 14.255], [4.739, 4.334, 16.511]]}, "notes_on_the_results": {"known_limit": "Where our DFT code holds a lanthanide's 4f shell in the core, it uses pslibrary's PAW files with an added f projector. That projector was set by agreement with VASP, so a repeat in VASP isn't wholly independent. "}, "run_times": ["melt and quench of 2 cells with the learned potential PET-MAD, 64 runs (154 atoms): 1,906 to 5,126 s each on 4 vCPUs (AMD EPYC, Intel Xeon).", "r²SCAN relaxation in our DFT code, 128 runs (154 atoms): 114 to 823 s each on 16 vCPUs (AMD EPYC, Intel Xeon).", "HSE06 single point in our DFT code, 4 runs (154 atoms): 477 to 564 s each on 16 vCPUs (AMD EPYC)."]}